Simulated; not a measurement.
{"formula": "Eu2UF8", "space_group": "I4/mmm", "property": "Mössbauer parameters", "of": {"nucleus": "151Eu"}, "method": {"name": "r²SCAN", "program": "dft", "known_error": "In our tests its isomer shifts missed 26 measured ones by 1.3 mm/s on average, of a range of 14."}, "notes": ["The parameters are for atoms at rest. Velocities are for the γ ray of 21.54 keV. They are calculated without the U, on the structure and in the magnetic order that r²SCAN+U gave. The coupling is eQVzz, for the ground level's tabulated quadrupole moment Q of +903 mb (Stone, IAEA, INDC(NDS)-0833, 2021).", "The isomer shift is against EuF₃, from the density at the nucleus by a straight line that is fitted to the measured shifts of 26 sites. It spreads the shifts of Eu(II) about half as widely again as they are measured. For Eu(III) it has held only in oxides and a fluoride. Beside Cl and Br, r²SCAN left that ion partly divalent, and its shift 4 mm/s too low. We haven't compared this nucleus's calculated couplings with measured ones.", "Spin–orbit coupling is left out, which can move the gradients at and beside Eu and U. In our tests it moved some heavy elements' by next to nothing, and Bi's in Bi₂Se₃ by over half.", "The gradients are those of the magnetic state, whose order, uneven filling of the orbitals or slight distortion can give a site a gradient or an asymmetry that the structure's symmetry forbids.", "In a metal, Eu that is really trivalent or of intermediate valence can come out too nearly divalent, with a shift that is several mm/s too low.", "The remaining notes are on the crystal's structure and ground state.", "r²SCAN puts Eu's filled 4f levels too high, which narrows the gap of a compound of divalent Eu or closes it, and its volume can be 5% too small.", "The ground state's moments on uranium are the spins alone, without the orbital moments that spin–orbit coupling brings. The real moments on uranium, and their order, may be quite different, or they may vanish.", "r²SCAN+U can choose the wrong magnetic order, or give one to a crystal that really has none."], "caution": "Some of these results are doubtful; see the notes after them.", "values": {"sites": {"Eu": {"isomer_shift_mm_per_s": -10.6, "quadrupole_coupling_mm_per_s": 6.19, "Vzz_1e21_V_per_m2": 4.92, "asymmetry": 0, "Vzz_axis": "along c"}}}, "structure": {"cell": {"a": 5.761, "c": 11.27}, "sites": [["Eu", "4d", 0, 0.5, 0.25], ["U", "2a", 0, 0, 0], ["F", "16m", 0.2306, 0.2306, 0.1295]], "relaxed_in": "r²SCAN+U (U = 1 eV on uranium)", "starting_structure": "a calculated one, made by putting other elements into a structure from the Materials Project or the Crystallography Open Database and relaxing it with the learned potential PET-OMat"}, "ground_state": {"method": "r²SCAN+U", "program": "dft", "energy_above_hull_meV_per_atom": 71, "magnetic_order": "ferromagnetic", "kind_of_order_is_decided_in_this_method": false}, "notes_on_the_results": {"notes": ["At Eu, a coarser mesh of k-points changes the quadrupole coupling by 0.75 mm/s.", "No hyperfine field is given, since in our tests at Eu and Gd its contact part was 3 to 8 times the whole measured field.", "The remaining notes are on the crystal's structure and ground state.", "The magnetic order is undecided, since the lowest states are too close to rank with confidence.", "The electrons with a U may settle in several states, and this is the lowest that a search found in this cell.", "The ground state's Fermi level lies less than 0.1 eV below a gap of about 1.9 eV, with 1 hole between them for every 11 atoms.", "The crystal comes out as a metal with its U, which suits insulators: a U favours moments, and an order of charges or orbitals that would open a gap can be missed."]}, "run_times": {"this_property": ["r²SCAN single point (11 atoms, 75 k-points, spin-polarised): 26 s on 4 vCPUs (AMD EPYC).", "r²SCAN single point (11 atoms, 432 k-points, spin-polarised): 53 s on 16 vCPUs (Intel Xeon).", "r²SCAN single point with electric field gradients, 2 runs (11 atoms, spin-polarised): 49 s (432 k-points) and 2.2 min (1,024 k-points) on 16 vCPUs (Intel Xeon).", "Together these used 65 vCPU-minutes."]}}